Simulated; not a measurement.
{"title": "SiH₂Cl₂(g) → SiH₂Cl* + Cl*, at the two atoms of one dimer (bare Si and bare Si) on otherwise Cl-covered Si(001)-2×1", "sort": "dissociative adsorption", "process": "epitaxy on Si from the vapour, or its doping, pretreatment or contamination", "equation": "SiH₂Cl₂(g) → SiH₂Cl* + Cl*", "surface": "Cl-covered Si(001)-2×1: rows of dimers, eight to a cell. Each dangling bond bears Cl, except at the reacting site. The site is the two atoms of one dimer (Si and Si), which are bare. What it costs to uncover a site isn't counted. In the equation, * marks a group on the surface.", "molecules": ["dichlorosilane"], "series": [{"series": "dissociative adsorption, as the cover of the other sites changes (reaction: SiH₂Cl₂(g) → SiH₂Cl* + Cl*; crystal: Si; face: (001)-2×1; at the two atoms of one dimer (bare Si and bare Si))", "what_changes": "the cover of the other sites", "here": "Cl"}, {"series": "dissociative adsorption, as the reaction changes (crystal: Si; face: (001)-2×1; cover of the other sites: Cl; at the two atoms of one dimer (bare Si and bare Si))", "what_changes": "the reaction", "here": "SiH₂Cl₂(g) → SiH₂Cl* + Cl*"}, {"series": "dissociative adsorption, as the crystal changes (reaction: SiH₂Cl₂(g) → SiH₂Cl* + Cl*; face: (001)-2×1; cover of the other sites: Cl; site: the two atoms of one dimer)", "what_changes": "the crystal", "here": "Si, at the two atoms of one dimer (bare Si and bare Si)"}], "method": {"slab": "The slab has 7 atomic layers, and was built at the bulk's r²SCAN+rVV10 lattice constants. Its lowest two layers are held, as is the underside's ending of H. The top's reconstruction and cover were chosen, and weren't tested against others. For this record DFT relaxed all but the 64 held atoms of the slab's 158 (Si₁₁₂H₃₂Cl₁₄), in a periodic cell of 15.37 by 15.37 Å at 90° (2.36 nm²) that is 27.5 Å high.", "dft": "Plane-wave PAW DFT in our DFT code, with a cutoff of 510 eV (around which the plane waves fade out), the single k-point (0.25, 0.25), Gaussian smearing of 0.02 eV and a dipole correction. Each gas is one molecule in a box, at the same cutoff. Structures were converged on r²SCAN+rVV10's own forces, to 0.03 eV/Å unless a doubt says otherwise, by our optimiser, in which a learned potential only chooses the next point. Each energy is then a single point with a search for lower electronic states, magnetic ones included. The values in HSE06-D3(BJ), rev-vdW-DF2 and RPBE are such single points on r²SCAN+rVV10's structures, and not those methods' own minima or saddles. RPBE has no dispersion term, so can put a state that dispersion binds, as it does a large adsorbed molecule, far too high.", "search": "Paths were searched with the potential PET-MAD (PET-MAD-S 1.6, learned from r²SCAN without spin), with D3(BJ) added. From 2 choices of reacting atoms it relaxed 101 poses with the bonds half made, tried to climb from 11 of them to saddles, and drove the bonds from 10 other starts, and found 10 paths, repeats included. 3 of the lowest paths were then tried in DFT. The record gives one that runs downhill from the gas if there is one, and otherwise the lowest, preferring those without side reactions. Each saddle has a negative curvature in DFT, and was followed down on both sides. A lower path, or another reaction altogether, may exist. Any barrier between the gas and the path's start wasn't searched for in DFT.", "clusters": "A value “on a cluster” is the slab's in HSE06-D3(BJ), plus the named method's less HSE06-D3(BJ)'s on H14Cl2Si10, which is cut from each structure around the reacting atoms, with H on its 12 cut bonds. A gas is its own cluster. Those runs are our DFT code's, all-electron and scalar-relativistic, with the functionals in x2c-TZVPPall with added diffuse functions, and with no counterpoise correction. CCSD(T) is on restricted Hartree–Fock orbitals, with a frozen core and frozen natural orbitals, in x2c-TZVPPall, and MP2 adds the step to x2c-QZVPPall with diffuse functions, without extrapolating. Whatever the cluster leaves out, such as most of a molecule's binding by dispersion, stays the hybrid's. As a test of the cut, the change from r²SCAN+rVV10 to HSE06-D3(BJ) in the barrier differs by 0.00 eV between cluster and slab, or 1% of that value.", "zero_point_terms": "They are harmonic, from the vibrations of 11 atoms at and around the reacting bonds, with all the others held. Each is for r²SCAN+rVV10's own states, and needn't suit a method whose value is between others.", "warnings": "The optimiser's points go through the program's interface for dynamics, which can warn of a trajectory's energy whenever the search jumps to an unrelated structure. A real change of electronic state at a given structure shows against its single point, and is then listed as a doubt."}, "known_errors": ["This sort of step missed our check against measurements. Against 3 measured activation energies of hydrides' and HCl's sticking on Si(001) and Ge(001), with zero-point terms added and the lowest of our mechanisms for each, r²SCAN+rVV10 was off by 0.33 eV on average (98% of their mean size), and too low in each. On the same structures the error was 0.26 eV (77%) in HSE06-D3(BJ), 0.21 eV (62%) in rev-vdW-DF2, 0.19 eV (57%) in RPBE. An apparent activation energy of sticking is only a rough measure of the saddle's energy from the gas.", "In 94 random steps of this kind, a second search with two to four times the tries found a path more than 0.1 eV lower, or one with no barrier, in 6, where barriers averaged 1.0 eV. Six slower ones hadn't ended, and neither search can find a mechanism that wasn't among its routes.", "On our structures, mostly of non-metals, VASP's single points repeated 133 of r²SCAN+rVV10's barriers to 0.008 eV on average (1% of their mean size), and 159 reaction energies to 0.012 eV (1%). A finer k-mesh moved such values by under 0.01 eV on average (under 1%), and by 0.17 eV at most.", "Energies are electronic ones, extrapolated to no smearing, with no zero-point, thermal or entropy terms and no spin–orbit coupling. They hold for this slab and coverage, and the slab's size wasn't varied for this case."], "reacting_bonds": {"site_and_mechanism": "SiH₂Cl goes to a surface Si atom and Cl to the other", "bonds_to_form": ["Si159–Si12", "Cl160–Si11"], "bonds_to_break": ["Si159–Cl160"]}, "outcome": "One saddle was found on the path.", "values": [{"quantity": "barrier", "definition": "The energy of the saddle less that of the path's start.", "eV": {"r²SCAN+rVV10": 0.14, "CCSD(T) on a cluster": 0.24, "HSE06-D3(BJ)": 0.14, "rev-vdW-DF2": 0.17, "RPBE": 0.17, "ωB97M-V on a cluster": 0.25}, "agreement": "The slab's 3 methods with dispersion span 0.03 eV, or 21% of r²SCAN+rVV10's value.", "zero_point_term_to_add_eV": {"r²SCAN+rVV10": -0.02}}, {"quantity": "saddle's energy from the gas", "definition": "The energy of the saddle less that of the reactants apart. It's negative where the saddle lies below the gas's level.", "eV": {"r²SCAN+rVV10": -0.51, "CCSD(T) on a cluster": -0.43, "HSE06-D3(BJ)": -0.69, "rev-vdW-DF2": -0.48, "RPBE": 0.23, "ωB97M-V on a cluster": -0.55}, "agreement": "The slab's 3 methods with dispersion agree on the sign, and span 0.21 eV, or 41% of r²SCAN+rVV10's value. RPBE, without dispersion, has the opposite sign to r²SCAN+rVV10.", "zero_point_term_to_add_eV": {"r²SCAN+rVV10": 0.0}}, {"quantity": "reverse barrier", "definition": "The energy of the saddle less that of the path's end.", "eV": {"r²SCAN+rVV10": 1.77, "CCSD(T) on a cluster": 1.88, "HSE06-D3(BJ)": 1.76, "rev-vdW-DF2": 1.62, "RPBE": 1.49, "ωB97M-V on a cluster": 1.8}, "agreement": "The slab's 3 methods with dispersion span 0.15 eV, or 8% of r²SCAN+rVV10's value.", "zero_point_term_to_add_eV": {"r²SCAN+rVV10": -0.03}}, {"quantity": "largest rise", "definition": "Each method's own largest rise from one state to a later one, between the reactants and the products, among the states that it calculated. In r²SCAN+rVV10 it's from the path's start to the saddle.", "eV": {"r²SCAN+rVV10": 0.14, "CCSD(T) on a cluster": 0.24, "HSE06-D3(BJ)": 0.14, "rev-vdW-DF2": 0.17, "RPBE": 0.23, "ωB97M-V on a cluster": 0.25}, "agreement": "The slab's 3 methods with dispersion span 0.03 eV, or 21% of r²SCAN+rVV10's value.", "zero_point_term_to_add_eV": {"r²SCAN+rVV10": -0.02}}, {"quantity": "adsorption energy", "definition": "The energy of the path's start less that of the reactants apart. It's negative where the gas binds. In that state Si11–Cl160 formed already, though none of the step's bonds has parted. Only places near the reacting sites were searched.", "eV": {"r²SCAN+rVV10": -0.65, "CCSD(T) on a cluster": -0.67, "HSE06-D3(BJ)": -0.83, "rev-vdW-DF2": -0.64, "RPBE": 0.06, "ωB97M-V on a cluster": -0.8}, "agreement": "The slab's 3 methods with dispersion agree on the sign, and span 0.19 eV, or 29% of r²SCAN+rVV10's value. RPBE, without dispersion, has the opposite sign to r²SCAN+rVV10.", "zero_point_term_to_add_eV": {"r²SCAN+rVV10": 0.02}}, {"quantity": "reaction energy", "definition": "The energy of the path's end less that of the reactants apart. It's negative where the step releases energy. The product is the minimum in which this path ends, and may not be the lowest.", "eV": {"r²SCAN+rVV10": -2.28, "CCSD(T) on a cluster": -2.31, "HSE06-D3(BJ)": -2.45, "rev-vdW-DF2": -2.09, "RPBE": -1.26, "ωB97M-V on a cluster": -2.35}, "agreement": "The slab's 3 methods with dispersion agree on the sign, and span 0.36 eV, or 16% of r²SCAN+rVV10's value. RPBE, without dispersion, has the same sign as r²SCAN+rVV10.", "zero_point_term_to_add_eV": {"r²SCAN+rVV10": 0.04}}], "rate_constants": {"about": "log₁₀ of rates in s⁻¹ over one saddle at one site, by harmonic transition-state theory. Each takes its method's energies, and r²SCAN+rVV10's quantum vibrations of the atoms that the zero-point terms cover, with those under 50 cm⁻¹ raised to that. The spread is that of the methods with dispersion. It isn't the whole error, since tunnelling, other paths, anharmonic motion and the other atoms' entropy are left out. None is given where a barrier is too low for the theory, or from a molecule that the method binds by under 3kT. They haven't been checked against measurements, and aren't rates of growth or etching.", "tables": [{"of": "From the gas over the saddle. It's for a free site and an ideal gas at 1 Torr, and holds while adsorbed molecules mostly desorb again. None is given where they would mostly fill the site.", "rates": [{"celsius": 400, "log10_per_second": {"r²SCAN+rVV10": 4.3, "CCSD(T) on a cluster": 3.7, "HSE06-D3(BJ)": null, "rev-vdW-DF2": 4.1, "RPBE": -1.2, "ωB97M-V on a cluster": 4.6}}, {"celsius": 600, "log10_per_second": {"r²SCAN+rVV10": 3.7, "CCSD(T) on a cluster": 3.2, "HSE06-D3(BJ)": null, "rev-vdW-DF2": 3.5, "RPBE": -0.6, "ωB97M-V on a cluster": 3.9}}, {"celsius": 800, "log10_per_second": {"r²SCAN+rVV10": 3.3, "CCSD(T) on a cluster": 2.9, "HSE06-D3(BJ)": 4.1, "rev-vdW-DF2": 3.1, "RPBE": -0.2, "ωB97M-V on a cluster": 3.5}, "spread_in_decades": 1.2}, {"celsius": 1000, "log10_per_second": {"r²SCAN+rVV10": 3.0, "CCSD(T) on a cluster": 2.7, "HSE06-D3(BJ)": 3.8, "rev-vdW-DF2": 2.9, "RPBE": 0.1, "ωB97M-V on a cluster": 3.2}, "spread_in_decades": 1.1}]}, {"of": "From the path's start over the saddle. The molecule can desorb instead, so this doesn't rank gases by how readily they react.", "rates": [{"celsius": 400, "log10_per_second": {"r²SCAN+rVV10": 11.3, "CCSD(T) on a cluster": 10.6, "HSE06-D3(BJ)": 11.3, "rev-vdW-DF2": 11.1, "RPBE": null, "ωB97M-V on a cluster": 10.5}, "spread_in_decades": 0.8}, {"celsius": 600, "log10_per_second": {"r²SCAN+rVV10": 11.6, "CCSD(T) on a cluster": 11.0, "HSE06-D3(BJ)": 11.5, "rev-vdW-DF2": 11.4, "RPBE": null, "ωB97M-V on a cluster": 10.9}, "spread_in_decades": 0.7}, {"celsius": 800, "log10_per_second": {"r²SCAN+rVV10": 11.7, "CCSD(T) on a cluster": 11.2, "HSE06-D3(BJ)": 11.7, "rev-vdW-DF2": 11.6, "RPBE": null, "ωB97M-V on a cluster": 11.2}, "spread_in_decades": 0.5}, {"celsius": 1000, "log10_per_second": {"r²SCAN+rVV10": 11.8, "CCSD(T) on a cluster": 11.4, "HSE06-D3(BJ)": 11.8, "rev-vdW-DF2": 11.7, "RPBE": null, "ωB97M-V on a cluster": 11.3}, "spread_in_decades": 0.5}]}, {"of": "Backwards from the path's end over the saddle.", "rates": [{"celsius": 400, "log10_per_second": {"r²SCAN+rVV10": -0.3, "CCSD(T) on a cluster": -1.1, "HSE06-D3(BJ)": -0.3, "rev-vdW-DF2": 0.8, "RPBE": 1.8, "ωB97M-V on a cluster": -0.5}, "spread_in_decades": 1.9}, {"celsius": 600, "log10_per_second": {"r²SCAN+rVV10": 2.7, "CCSD(T) on a cluster": 2.1, "HSE06-D3(BJ)": 2.8, "rev-vdW-DF2": 3.6, "RPBE": 4.3, "ωB97M-V on a cluster": 2.5}, "spread_in_decades": 1.5}, {"celsius": 800, "log10_per_second": {"r²SCAN+rVV10": 4.6, "CCSD(T) on a cluster": 4.1, "HSE06-D3(BJ)": 4.6, "rev-vdW-DF2": 5.3, "RPBE": 5.9, "ωB97M-V on a cluster": 4.5}, "spread_in_decades": 1.2}, {"celsius": 1000, "log10_per_second": {"r²SCAN+rVV10": 5.9, "CCSD(T) on a cluster": 5.5, "HSE06-D3(BJ)": 5.9, "rev-vdW-DF2": 6.5, "RPBE": 7.0, "ωB97M-V on a cluster": 5.8}, "spread_in_decades": 1.0}]}]}, "notes": ["HSE06-D3(BJ)'s values, and those on a cluster that build on them, are less sure, since the program warned of the surface before the step and the saddle (dispersion reference change)."], "states": {"about": "All of these are r²SCAN+rVV10's, unless a key names another method. An atom's number is its place in the cell, and a bonded neighbour is any atom within about 1.3 times the sum of the covalent radii, which at a saddle can be a mere contact. Energies count from the surface before the step, with any arriving gas far away. An imaginary wavenumber is from DFT's curvature along a direction that the optimiser's model gave, so its size is a lower limit. Stiff vibrations are the harmonic ones above 1300 cm⁻¹, of the atoms around the reacting bonds alone. Bader's charges are left out where their basins were doubtful, and on a slab with covalent bonds between like atoms, where their signs can mislead. Löwdin's are on another scale, and are too positive by the electrons that their orbitals miss, as their mean shows. A slab's gap and edges are those of the whole thin slab at its k-points, surface states and underside included, so they aren't the material's own. Those points omit Γ, so they can overstate even the slab's gap, and serve only to compare states. Where a molecule has no bound empty level, its LUMO is a state of its box. The dipole is the whole cell's, and is positive where its positive end is on top.", "in_order": [{"state": "the surface before the step", "is": "a minimum", "bonded_neighbours_Å": {"Si11": "Si12 2.30, Si27 2.38, Si23 2.38", "Si12": "Si11 2.30, Si28 2.33, Si24 2.33"}, "loewdin_charges_e": {"Si11": -0.08, "Si12": 0.24, "mean of all atoms": 0.04}, "gap_eV": {"r²SCAN+rVV10": 1.18, "HSE06-D3(BJ)": 1.57}, "band_edges_from_the_vacuum_eV": {"r²SCAN+rVV10": {"highest_filled": -6.08, "lowest_empty": -4.9}, "HSE06-D3(BJ)": {"highest_filled": -6.34, "lowest_empty": -4.77}}, "dipole_e_Å": -1.12}, {"state": "the arriving gas", "is": "a molecule of SiH₂Cl₂", "lengths_Å": {"Si159–Cl160": 2.04}, "stiff_vibrations_per_cm": [2268, 2280], "bonded_neighbours_Å": {"Si159": "H162 1.47, H163 1.47, Cl160 2.04, Cl161 2.04", "Cl160": "Si159 2.04"}, "loewdin_charges_e": {"Si159": 0.97, "Cl160": -0.24, "mean of all atoms": 0.07}, "homo_lumo_gap_eV": {"r²SCAN+rVV10": 7.38, "HSE06-D3(BJ)": 8.03}}, {"state": "the path's start", "is": "a minimum", "energy_eV": -0.65, "lengths_Å": {"Si159–Si12": 3.48, "Cl160–Si11": 2.41, "Si159–Cl160": 2.14}, "stiff_vibrations_per_cm": [2288, 2329], "bonded_neighbours_Å": {"Si11": "Si23 2.35, Si27 2.35, Si12 2.38, Cl160 2.41", "Si12": "Si11 2.38, Si24 2.39, Si28 2.39", "Si159": "H162 1.47, H163 1.47, Cl161 2.03, Cl160 2.14", "Cl160": "Si159 2.14, Si11 2.41"}, "loewdin_charges_e": {"Si11": 0.27, "Si12": -0.2, "Si159": 0.92, "Cl160": -0.07, "mean of all atoms": 0.04}, "gap_eV": {"r²SCAN+rVV10": 1.49, "HSE06-D3(BJ)": 1.91}, "dipole_e_Å": -0.76}, {"state": "the saddle", "is": "a saddle", "energy_eV": -0.51, "lengths_Å": {"Si159–Si12": 2.79, "Cl160–Si11": 2.23, "Si159–Cl160": 2.3}, "angles_deg": {"Cl160–Si159–Si12": 81, "Si159–Cl160–Si11": 101}, "imaginary_wavenumber_per_cm": 85, "stiff_vibrations_per_cm": [2248, 2305], "bonded_neighbours_Å": {"Si11": "Cl160 2.23, Si23 2.34, Si27 2.34, Si12 2.36", "Si12": "Si11 2.36, Si24 2.38, Si28 2.38, Si159 2.79", "Si159": "H162 1.47, H163 1.47, Cl161 2.10, Cl160 2.30, Si12 2.79", "Cl160": "Si11 2.23, Si159 2.30"}, "loewdin_charges_e": {"Si11": 0.3, "Si12": -0.14, "Si159": 0.8, "Cl160": -0.04, "mean of all atoms": 0.04}, "gap_eV": {"r²SCAN+rVV10": 1.66, "HSE06-D3(BJ)": 2.08}, "dipole_e_Å": -1.16}, {"state": "the path's end", "is": "a minimum", "energy_eV": -2.28, "lengths_Å": {"Si159–Si12": 2.37, "Cl160–Si11": 2.06, "Si159–Cl160": 4.39}, "stiff_vibrations_per_cm": [2240, 2256], "bonded_neighbours_Å": {"Si11": "Cl160 2.06, Si27 2.36, Si23 2.36, Si12 2.43", "Si12": "Si24 2.37, Si28 2.37, Si159 2.37, Si11 2.43", "Si159": "H162 1.48, H163 1.48, Cl161 2.05, Si12 2.37", "Cl160": "Si11 2.06"}, "loewdin_charges_e": {"Si11": 0.4, "Si12": -0.03, "Si159": 0.65, "Cl160": -0.19, "mean of all atoms": 0.04}, "gap_eV": {"r²SCAN+rVV10": 1.84, "HSE06-D3(BJ)": 2.3}, "dipole_e_Å": -1.17}]}, "structures": {"about": "Positions in Å of the reacting groups and the atoms that hold them, with the vacuum along +z. The slab is periodic in its plane, so two bonded atoms may be printed a cell apart. The minima and saddles are r²SCAN+rVV10's.", "the path's start": "Si11 8.67 7.69 14.74; Si12 10.99 7.69 15.27; Si23 7.80 5.75 13.74; Si24 11.42 5.86 13.80; Si27 7.80 9.62 13.74; Si28 11.42 9.52 13.80; Si159 9.23 7.69 18.27; Cl160 7.58 7.69 16.89; Cl161 8.29 7.70 20.07; H162 9.94 6.43 18.06; H163 9.93 8.96 18.05", "the saddle": "Si11 8.56 7.69 14.78; Si12 10.89 7.69 15.18; Si23 7.78 5.74 13.75; Si24 11.43 5.82 13.81; Si27 7.78 9.64 13.75; Si28 11.43 9.55 13.81; Si159 10.19 7.69 17.88; Cl160 8.08 7.69 16.96; Cl161 9.28 7.69 19.77; H162 10.84 6.37 17.90; H163 10.85 9.00 17.90", "the path's end": "Si11 8.40 7.69 14.99; Si12 10.83 7.69 15.06; Si23 7.79 5.77 13.76; Si24 11.42 5.79 13.79; Si27 7.79 9.60 13.76; Si28 11.42 9.59 13.79; Si159 11.89 7.69 17.18; Cl160 7.51 7.69 16.85; Cl161 10.54 7.68 18.72; H162 12.72 6.47 17.28; H163 12.72 8.90 17.28"}, "run_times": ["relaxations with the learned potential PET-MAD and D3(BJ) (158 atoms): 107 s on 8 vCPUs (AMD EPYC).", "search for the step's paths with the learned potential PET-MAD and D3(BJ) (163 atoms): 3,115 s on 16 vCPUs (AMD EPYC).", "r²SCAN+rVV10 relaxation in our DFT code, with the learned potential PET-MAD choosing the steps, 4 runs (158 to 163 atoms): 74 to 132 s each on 16 vCPUs (AMD EPYC).", "r²SCAN+rVV10 single point in our DFT code, with a search for lower electronic states, 7 runs (158 to 163 atoms): 110 to 232 s each on 16 vCPUs (AMD EPYC, Intel Xeon).", "r²SCAN+rVV10 relaxation of a molecule in our DFT code, with the learned potential PET-MAD choosing the steps (5 atoms): 17 s on 8 vCPUs (AMD EPYC).", "r²SCAN+rVV10 single point of a molecule in our DFT code, with a search for lower electronic states (5 atoms): 21 s on 8 vCPUs (AMD EPYC).", "r²SCAN+rVV10 search for saddles and their ends in our DFT code, with the learned potential PET-MAD choosing the steps (163 atoms): 921 s on 16 vCPUs (AMD EPYC).", "rev-vdW-DF2 single point of a molecule in our DFT code, with a search for lower electronic states (5 atoms): 11 s on 8 vCPUs (AMD EPYC).", "RPBE single point of a molecule in our DFT code, with a search for lower electronic states (5 atoms): 7 s on 8 vCPUs (AMD EPYC).", "HSE06-D3(BJ) single point of a molecule in our DFT code, with a search for lower electronic states (5 atoms): 16 s on 8 vCPUs (AMD EPYC).", "rev-vdW-DF2 single point in our DFT code, with a search for lower electronic states (158 atoms): 73 s on 16 vCPUs (AMD EPYC).", "RPBE single point in our DFT code, with a search for lower electronic states (158 atoms): 59 s on 16 vCPUs (AMD EPYC).", "HSE06-D3(BJ) single point in our DFT code, with a search for lower electronic states (158 atoms): 27 s on one H200.", "rev-vdW-DF2 single points on 3 structures in our DFT code, with a search for lower electronic states (163 atoms): 330 s on 16 vCPUs (AMD EPYC).", "RPBE single points on 3 structures in our DFT code, with a search for lower electronic states (163 atoms): 236 s on 16 vCPUs (AMD EPYC).", "HSE06-D3(BJ) single points on 3 structures in our DFT code, with a search for lower electronic states (163 atoms): 68 s on one H200.", "r²SCAN+rVV10 force constants by finite differences in our DFT code, 4 runs (158 to 163 atoms): 429 to 1,242 s each on 16 vCPUs (AMD EPYC).", "r²SCAN+rVV10 force constants by finite differences in our DFT code (5 atoms): 58 s on 8 vCPUs (AMD EPYC).", "single points of a molecule or a capped cluster in HSE06-D3(BJ), ωB97M-V, r²SCAN+rVV10, in a triple-zeta basis, in our DFT code, 5 runs (5 to 26 atoms): 3 to 55 s each on 8 vCPUs (AMD EPYC).", "CCSD(T) of a molecule or a capped cluster in a triple-zeta basis, with MP2 in a quadruple-zeta one, in our DFT code, 4 runs (21 to 26 atoms): 105 to 408 s each on 32 vCPUs (AMD EPYC, Intel Xeon).", "CCSD(T) of a molecule or a capped cluster in a triple-zeta basis, with MP2 in a quadruple-zeta one, in our DFT code (5 atoms): 5 s on 8 vCPUs (AMD EPYC)."]}